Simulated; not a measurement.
{"formula": "Ca2TaWO6", "space_group": "R3", "property": "altermagnetism and spin splitting", "method": {"name": "r²SCAN+U (U = 3 eV on W)", "program": "dft", "known_error": "Its classing of a given order agreed with a second analysis for all 137 antiferromagnets in our tests, so it is as sure as the calculated order and structure."}, "notes": ["These values belong to the calculated collinear order, which may well not be the real one, and another order would have others.", "In the calculated order, spins are opposed in half of the W–W pairs at 5.61 Å and in all at 7.93 Å. The real crystal's pattern can be another.", "The values leave out spin–orbit coupling.", "The remaining notes are on the crystal's structure and ground state.", "The gap in r²SCAN+U may be too narrow, but a U on Mo or W can also open a gap in a crystal that is really a metal.", "The magnetic orders were compared without spin–orbit coupling, which is strong on W, and can change which is lowest.", "r²SCAN+U can choose the wrong magnetic order, or give one to a crystal that really has none."], "caution": "The crystal's structure or ground state is in some doubt; see the notes after the results.", "values": {"is_altermagnet": false, "largest_spin_moment_within_a_sphere_μB": 1.41}, "structure": {"cell": {"a": 5.61, "c": 13.734}, "sites": [["Ca", "3a", 0, 0, 0], ["Ca", "3a", 0, 0, 0.4978], ["Ta", "3a", 0, 0, 0.2313], ["W", "3a", 0, 0, 0.7311], ["O", "9b", 0.0062, 0.4143, 0.9744], ["O", "9b", 0.0861, 0.7305, 0.8102]], "relaxed_in": "r²SCAN+U (U = 3 eV on W)", "starting_structure": "a calculated one from the Alexandria database"}, "ground_state": {"method": "r²SCAN+U", "program": "dft", "energy_above_hull_meV_per_atom": 92, "magnetic_order": "antiferromagnetic"}, "notes_on_the_results": {"notes": ["It isn't an altermagnet, since a translation takes one spin's atoms to the other's, which makes the two spins' bands the same at every k-point. None of the orders that were searched is one.", "The remaining notes are on the crystal's structure and ground state.", "Another structure of this formula, one from the Materials Project in space group P2_1/c, lies 26 meV per atom below the crystal.", "The lowest calculated mixture of competing phases rests on the fitted energy of W, with which that metal's compounds are usually off by 0.1 eV for each of its atoms, and seldom by over 0.3. Alloys and other metal-rich compounds of W are left out in r²SCAN+U, and one of them might lower the mixture."]}}